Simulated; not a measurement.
{"formula": "Y4SiSbTe2", "space_group": "P2/m", "property": "electric field gradients and quadrupole couplings", "method": {"name": "r²SCAN+rVV10", "program": "dft", "known_error": "In our tests on 74 crystals, 83 quadrupole couplings of various elements lay typically 10% from the measured ones, and within 25% four times in five, though small ones can be far off."}, "notes": ["The gradients are for atoms at rest. Vzz is the tensor's principal value of largest size. A coupling is the size of eQVzz/h, for the isotope's tabulated quadrupole moment Q (Stone, IAEA, INDC(NDS)-0833, 2021). A site's number counts its element's sites in the structure's order.", "Spin–orbit coupling is left out, which can move the gradients at and beside Sb and Te. In our tests it moved some heavy elements' by next to nothing, and Bi's in Bi₂Se₃ by over half."], "caution": "Some of these results are doubtful; see the notes after them.", "structure": {"cell": {"a": 7.467, "b": 4.283, "c": 7.507, "beta": 109.27}, "sites": [["Y", "2m", 0.2416, 0, 0.771], ["Y", "2n", 0.2291, 0.5, 0.2237], ["Si", "1a", 0, 0, 0], ["Sb", "1e", 0.5, 0.5, 0], ["Te", "1f", 0, 0.5, 0.5], ["Te", "1g", 0.5, 0, 0.5]], "relaxed_in": "r²SCAN+rVV10", "starting_structure": "a calculated one from the Alexandria database"}, "values": {"sites": {"Y1": {"Vzz_1e21_V_per_m2": -1.08, "asymmetry": 0.42}, "Y2": {"Vzz_1e21_V_per_m2": 1.18, "asymmetry": 0.56}, "Si": {"Vzz_1e21_V_per_m2": 0.33, "asymmetry": 0.39}, "Sb": {"Vzz_1e21_V_per_m2": 1.39, "asymmetry": 0.14, "Vzz_axis": "at 49° to its shortest bond (to Y)", "isotope": "121Sb", "quadrupole_coupling_size_MHz": 18.2, "highest_NQR_line_MHz": 5.45}, "Te1": {"Vzz_1e21_V_per_m2": -1.54, "asymmetry": 0.56}, "Te2": {"Vzz_1e21_V_per_m2": 2.69, "asymmetry": 0.37}}}, "ground_state": {"method": "r²SCAN+rVV10", "program": "dft", "energy_above_hull_meV_per_atom": 11, "magnetic_order": "none"}, "notes_on_the_results": {"notes": ["By Löwdin's projections, Sb's p orbital along the axis of Vzz holds 1.35 electrons, and the two across it 1.33 each on average. These counts move charge from anions to cations, so they compare only between sites with like neighbours, and to about 0.03 electron. In our tests an imbalance of under 0.2 electron followed the gradient poorly.", "At Y1, Y2, Si, Te1 and Te2, a coarser mesh of k-points may change the gradient by up to a quarter, or by 0.04 × 10²¹ V/m² where it is small."]}, "run_times": {"this_property": ["r²SCAN+rVV10 single point with electric field gradients, 2 runs (8 atoms): 19 s (864 k-points) and 35 s (1,760 k-points) on 16 vCPUs (AMD EPYC).", "r²SCAN+rVV10 single point (8 atoms, 384 k-points): 15 s on 16 vCPUs (AMD EPYC).", "Together these used 18 vCPU-minutes."]}}